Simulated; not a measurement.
{"formula": "InCrSe3", "space_group": "Cmc2_1", "property": "effective masses", "method": {"name": "r²SCAN+rVV10 without spin–orbit coupling or phonons, as the bare bands' conductivity masses, averaged over each edge's carriers at 300 K", "program": "The DFT code and BoltzTraP2 26.3.1"}, "notes": ["The layers lie in the ac plane.", "A carrier's mass is the harmonic mean over directions.", "The distance to the next band is the least at one k-point, among the states within 0.1 eV of the edge.", "The masses are averaged over magnetic domains.", "Spin–orbit coupling on its heavy atoms can change the masses markedly.", "The moments are held in their order, which a real crystal may have lost at 300 K. Another order, even of nearly the same energy, can halve or double a heavy mass.", "The remaining notes are on the crystal's structure and ground state.", "Without a U, the gap in r²SCAN+rVV10 of a compound with moments on an open d shell can be several times too narrow.", "r²SCAN+rVV10 can choose the wrong magnetic order, or give one to a crystal that really has none."], "caution": "Some of these results are doubtful; see the notes after them.", "values": {"electron_mass_mₑ": 10, "electron_masses_by_direction_mₑ": {"along a": 5.0, "along c": 20, "along b": 20}, "electron_mass_within_layers_mₑ": 8.0, "electron_density_of_states_mass_mₑ": 9.2, "effective_density_of_conduction_states_at_300_K_per_cm3": 7e+20, "distance_to_the_next_conduction_band_of_its_spin_eV": 0.19, "hole_mass_mₑ": 0.57, "hole_masses_by_direction_mₑ": {"along b": 0.29, "along c": 0.98, "along a": 1.2}, "hole_mass_within_layers_mₑ": 1.1, "hole_density_of_states_mass_mₑ": 0.72, "effective_density_of_valence_states_at_300_K_per_cm3": 1.5e+19, "distance_to_the_next_valence_band_of_its_spin_eV": 0.27}, "structure": {"cell": {"a": 3.905, "b": 18.91, "c": 6.428}, "sites": [["In", "4a", 0, 0.1209, 0], ["Cr", "4a", 0, 0.3282, 0.0549], ["Se", "4a", 0, 0.1052, 0.3914], ["Se", "4a", 0, 0.2345, 0.7572], ["Se", "4a", 0, 0.4363, 0.2997]], "relaxed_in": "r²SCAN+rVV10", "starting_structure": "a calculated one from the Alexandria database"}, "ground_state": {"method": "r²SCAN+rVV10", "program": "dft", "energy_above_hull_meV_per_atom": 33, "magnetic_order": "antiferromagnetic"}, "notes_on_the_results": {"notes": ["The magnetic cell is twice as large as the crystal's primitive cell. That folds the bands, so the next band can be the same one, brought from another wavevector."], "on_the_method": {"known_error": "We have no test on magnets or on bands as narrow as its electrons', whose masses depend strongly on the functional, and whose real carriers often hop as small polarons."}}, "run_times": {"this_property": ["r²SCAN+rVV10 single point with band energies, 7 runs (20 atoms, 80 k-points, spin-polarised): from 14 s (bands at 1 k-point) to 4.7 min (bands at 320 k-points) on 16 vCPUs (AMD EPYC), summing to 18 min.", "BoltzTraP2, band interpolation and Boltzmann transport (20 atoms, 10 bands, 684 irreducible k-points): 28 s on 4 vCPUs (Intel Xeon).", "Together these used 4.9 vCPU-hours."]}}